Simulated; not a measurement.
{"formula": "Ga7AlAs8", "space_group": "F-43m", "property": "a dopant's or impurity's charge states, levels and formation energy", "of": {"defect": "Re on Al's site"}, "series": ["Guests on Al's site in Ga7AlAs8 (F-43m)", "Re on Al's site in different crystals"], "results": {"r²SCAN": {"method": {"name": "r²SCAN supercell at one k-point, searched from several starting structures in PBEsol, corrected for its size, and set against HSE06's band edges, with the energies of the states that are stable or nearly so from a larger supercell of 128 atoms at four k-points", "program": "VASP 6.6.1 for the supercells and the alignment of the band edges, and our DFT code for the host's permittivities, gap in HSE06 and competing phases, with our own scripts for the search, the relaxations and the size correction", "known_error": "As it's run here, against 33 measured levels of 4d and 5d metals on a site (21 in Si or Ge), this method was 0.18 eV off on average, or 14% of the gap (35% at worst), and mostly too high, where guessing mid-gap is 26% off. Any that it didn't find in the gap (5) count as at its edge. That passed our mark. The tests of the method as it's run here weren't blind: the calculation, and our rules for which values count, were refined after results on those cases had been seen, though nothing was fitted to them. Formation energies were checked only for 8 interstitial 3d metals in Si, and were 0.43 eV (16%) from measured ones on average, and mostly too low.", "formation_energies": "They are VASP's, all raised by 0.03 eV, which is our DFT code's difference from it on single points at a charge of 0, each with its own elements. That is because VASP's PAW files here are lighter."}, "values": {"host_band_gap_in_HSE06_eV": 1.48, "stable_charges": [1, 0], "transition_levels": [{"charges": "+1/0", "above_valence_band_eV": 0.32, "below_conduction_band_eV": 1.16}], "formation_energy_with_fermi_level_at_valence_band_top_eV": {"+2": 2.04, "+1": 2.04, "0": 2.36, "-1": 3.87, "-2": 5.75}, "formation_energy_with_fermi_level_in_mid_gap_eV": 2.36, "growth_for_these_energies": {"favours_the_defect": "most", "chemical_potentials_from_elements_at_0_K_eV": {"Re": 0.0, "Al": -1.09}, "in_equilibrium_with": ["elemental Re", "solid Re₆As₁₃ (structure by analogy)", "solid AlAs from the Materials Project"]}, "unpaired_electrons": {"+1": 1, "0": 0}, "capture_of_a_carrier": {"check_of_the_relaxation_energy": {"method": "r²SCAN in VASP, on its own structures, corrected for each cell's size", "in_the_first_supercell_at_one_k_point_eV": 0.08, "in_128_atoms_with_four_k_points_eV": 0.07}, "charge_before": 1, "captures": "electron", "zero_phonon_line_eV": 1.16, "relaxation_energy_eV": 0.08, "mean_phonon_energy_meV": null, "huang_rhys_factor": null, "classical_barrier_to_nonradiative_capture_eV": null, "emission_peak_if_radiative_eV": 1.08, "emission_width_at_300_K_eV": 0.15}}, "bader_charges": {"method": "Bader's partition of r²SCAN's density in our DFT code, on VASP's structures and spins, in units of e. They are usually much smaller than formal charges.", "by_the_cell's_charge": {"+1": {"guest": 0.49, "atom_that_it_replaces": 2.1, "nearest_neighbours": [{"element": "As", "count": 4, "mean_charge": -0.62, "in_the_perfect_crystal": -1.11}]}, "0": {"guest": 0.41, "atom_that_it_replaces": 2.1, "nearest_neighbours": [{"element": "As", "count": 4, "mean_charge": -0.64, "in_the_perfect_crystal": -1.11}]}}}, "second_code": {"method": "Our DFT code repeated the stable states in r²SCAN as single points on VASP's structures and spins, with its own PAW files and its own energies of the elements. It then searched each for a lower electronic state, with the spin free and the atoms held. The structures, the band edges, any change in a larger supercell and any hydrogen-like estimate are taken from the first calculation, so those aren't checked.", "levels_above_valence_band": {"(+1/0)": {"VASP_eV": 0.32, "dft_eV": 0.34, "difference_as_percent_of_the_gap": 1.3}}, "formation_energy_from_the_elements_in_mid_gap": {"VASP_eV": 3.42, "dft_eV": 3.45, "difference_as_percent": 0.9}, "search_by_charge": {"+1": "It found no state more than 0.05 eV lower.", "0": "It found no state more than 0.05 eV lower."}}, "g0w0": {"method": "Our DFT code ran G₀W₀ from r²SCAN, without spin–orbit coupling, on the host's own cell, with a k-mesh of 2×2×2, and on the defect's closed shells, with the supercell's 64 sites and one k-point. A closed shell's quasiparticle gives the level with the atoms held, and our own code corrects that for the cell's size, taking its charge as a point. VASP's energy of the relaxation that follows is added where an electron leaves, and subtracted where one arrives. A level that takes several electrons at once is the mean of its steps. These levels weren't converged in the cell's size or checked against measurements, and a d or f level can depend strongly on the functional from which G₀W₀ starts.", "host's_gap_eV": 1.55, "levels": {"(+1/0)": {"r²SCAN's_level_as_percent_of_HSE06's_gap": 22, "G₀W₀'s_level_above_its_valence_band_eV": 0.39, "as_percent_of_its_gap": 25, "steps": [{"from_charge": 0, "to_charge": 1, "G₀W₀'s_level_with_the_atoms_held_eV": 0.37, "r²SCAN's_relaxation_energy_eV": 0.05, "change_in_a_larger_supercell_eV": -0.03}]}}}}, "HSE06": {"method": {"name": "HSE06 supercell at one k-point, with the atoms relaxed from where r²SCAN left them after a search in PBEsol, and corrected for its size, with r²SCAN's changes of energy in a larger supercell of 128 atoms at four k-points", "program": "Our DFT code, after the semilocal runs in VASP 6.6.1, with our own scripts for the search, the relaxations and the size correction", "known_error": "As it's run here, against 33 measured levels of 4d and 5d metals on a site (21 in Si or Ge), this method was 0.12 eV off on average, or 10% of the gap (32% at worst), and mostly too high, where guessing mid-gap is 26% off. Any that it didn't find in the gap (6) count as at its edge. That passed our mark. The tests of the method as it's run here weren't blind: the calculation, and our rules for which values count, were refined after results on those cases had been seen, though nothing was fitted to them."}, "values": {"host_band_gap_eV": 1.48, "stable_charges": [1, 0], "transition_levels": [{"charges": "+1/0", "above_valence_band_eV": 0.3, "below_conduction_band_eV": 1.18}], "capture_of_a_carrier": {"check_of_the_relaxation_energy": {"method": "r²SCAN in VASP, on its own structures, corrected for each cell's size", "in_the_first_supercell_at_one_k_point_eV": 0.08, "in_128_atoms_with_four_k_points_eV": 0.07}, "charge_before": 1, "captures": "electron", "zero_phonon_line_eV": 1.18, "relaxation_energy_eV": 0.07, "mean_phonon_energy_meV": null, "huang_rhys_factor": null, "classical_barrier_to_nonradiative_capture_eV": null, "emission_peak_if_radiative_eV": 1.11, "emission_width_at_300_K_eV": 0.14}}}, "DD-RSH-CAM": {"method": {"name": "DD-RSH-CAM supercell at one k-point, with the atoms relaxed from where r²SCAN left them after a search in PBEsol, and corrected for its size, with r²SCAN's changes of energy in a larger supercell of 128 atoms at four k-points", "program": "Our DFT code, after the semilocal runs in VASP 6.6.1, with our own scripts for the search, the relaxations and the size correction", "known_error": "As it's run here, against 31 measured levels of 4d and 5d metals on a site (21 in Si or Ge), this method was 0.17 eV off on average, or 13% of the gap (32% at worst), and mostly too high, where guessing mid-gap is 25% off. Any that it didn't find in the gap (6) count as at its edge. That passed our mark. It gave no value for 2 more. The tests of the method as it's run here weren't blind: the calculation, and our rules for which values count, were refined after results on those cases had been seen, though nothing was fitted to them."}, "values": {"host_band_gap_eV": 1.71, "stable_charges": [1, 0, -1], "transition_levels": [{"charges": "+1/0", "above_valence_band_eV": 0.33, "below_conduction_band_eV": 1.38}, {"charges": "0/-1", "above_valence_band_eV": 1.6, "below_conduction_band_eV": 0.1}], "capture_of_a_carrier": {"check_of_the_relaxation_energy": {"method": "r²SCAN in VASP, on its own structures, corrected for each cell's size", "in_the_first_supercell_at_one_k_point_eV": 0.08, "in_128_atoms_with_four_k_points_eV": 0.07}, "charge_before": 1, "captures": "electron", "zero_phonon_line_eV": 1.38, "relaxation_energy_eV": 0.07, "mean_phonon_energy_meV": null, "huang_rhys_factor": null, "classical_barrier_to_nonradiative_capture_eV": null, "emission_peak_if_radiative_eV": 1.31, "emission_width_at_300_K_eV": 0.14}}}}, "agreement": "The functionals r²SCAN, HSE06 and DD-RSH-CAM agree that this defect can turn positive (a donor level), but not on whether it can also turn negative (an acceptor level): in r²SCAN and HSE06 it is stable at a charge of +1 and 0; in DD-RSH-CAM at +1, 0 and −1. A level counts here however deep it is, and needn't dope the crystal. The one level that can be compared is (+1/0): r²SCAN, HSE06 and DD-RSH-CAM put it 22%, 20% and 19% of the way up their gaps, and differ by 3% of the gap. These results aren't independent: the hybrids start from r²SCAN's structures and spins, or from each other's, and try no other charge, and r²SCAN takes HSE06's band edges.", "formation_energy_from_the_elements_in_mid_gap": {"about": "The guest comes from its element at 0 K, and any atom that it replaces returns to its own, so no compound limits their chemical potentials. The Fermi level is in the middle of HSE06's gap, and each method has its own lowest charge there. The elements have r²SCAN's structures and magnetic orders in each method, but for weak moments and moves worth under 0.05 eV, and any change that r²SCAN found in a larger supercell is added in each. Unless it's noted otherwise, the r²SCAN and rev-vdW-DF2 values are VASP's, shifted by our DFT code's difference from it on single points in r²SCAN. The HSE06 value comes from the same code and supercells as its levels, with no dispersion forces. The rev-vdW-DF2 value comes from single points in VASP on r²SCAN's structures and spins, at each charge within 0.5 eV of the lowest in r²SCAN. HSE06's and rev-vdW-DF2's formation energies haven't been checked against measurements. HSE06's value rests on elemental Re, and a hybrid is poorly suited to a metal with partly filled d bands.", "r²SCAN": {"program": "VASP, shifted towards our DFT code", "charge": 0, "energy_eV": 3.45}, "HSE06": {"program": "our DFT code", "charge": 0, "energy_eV": 3.51, "by_charge_with_fermi_level_at_valence_band_top_eV": {"+1": 3.21, "0": 3.51}}, "rev-vdW-DF2": {"program": "VASP, shifted towards our DFT code", "charge": 0, "energy_eV": 3.5}, "agreement": {"on_the_sign": "they agree", "spread_eV": 0.06, "spread_as_percent_of_the_mean_size": 2}}, "explaining_quantities": {"about": "These are for the first supercell, and the charges that came out stable, except those whose energy is only an estimate. Each functional relaxes from the last one's structure, and stops once it's predicted to gain under 8 meV more (16 in r²SCAN, after its first step), so distances may be a few hundredths of an Å off its own minimum, or still the last one's. One k-point can split bonds that should be equal, by as much as 6% for a soft centre in a narrow gap, and so a splitting of that size doesn't show a real distortion. A guest's move off its site may be false too. Orbitals are Kohn–Sham ones at the supercell's one k-point, which misses the band edges, and count from that functional's own valence-band top with no correction for the cell's charge, so they aren't transition levels. The nearest atoms needn't all be bonded.", "host_band_edges_on_r²SCAN's_structure_with_the_mean_potentials_aligned": {"r²SCAN": {"valence_band_top_eV": 0.0, "conduction_band_bottom_eV": 1.06}, "HSE06": {"valence_band_top_eV": -0.17, "conduction_band_bottom_eV": 1.31}}, "host_static_permittivity_in_r²SCAN_principal_values": [13.1, 13.1, 13.1], "r²SCAN": {"moments_and_shares": "within VASP's atomic spheres", "nearest_atoms_of_the_replaced_atom_Å": {"As": [2.45, 2.45, 2.45, 2.45]}, "by_charge": {"+1": {"nearest_atoms_Å": {"As": [2.41, 2.41, 2.41, 2.41]}, "guest_off_its_site_Å": 0.03, "largest_move_of_a_host_atom_Å": 0.08, "the_cell's_moment_μB": 1, "moment_on_the_guest_μB": 0.72, "highest_filled_orbital": {"eV": 0.09, "percent_on_the_guest": 58}, "lowest_empty_orbital": {"eV": 0.39, "percent_on_the_guest": 63}}, "0": {"nearest_atoms_Å": {"As": [2.4, 2.4, 2.4, 2.42]}, "guest_off_its_site_Å": 0.02, "largest_move_of_a_host_atom_Å": 0.05, "the_cell's_moment_μB": 0, "highest_filled_orbital": {"eV": 0.22, "percent_on_the_guest": 62}, "lowest_empty_orbital": {"eV": 1.2, "percent_on_the_guest": 43}}}}, "HSE06": {"moments_and_shares": "Hirshfeld's and Voronoi's, in our DFT code", "nearest_atoms_of_the_replaced_atom_Å": {"As": [2.45, 2.45, 2.45, 2.45]}, "by_charge": {"+1": {"nearest_atoms_Å": {"As": [2.4, 2.4, 2.4, 2.4]}, "guest_off_its_site_Å": 0.02, "largest_move_of_a_host_atom_Å": 0.07, "the_cell's_moment_μB": 1, "moment_on_the_guest_μB": 0.73, "highest_filled_orbital": {"eV": -0.09, "percent_on_the_guest": 34}, "lowest_empty_orbital": {"eV": 0.85, "percent_on_the_guest": 49}}, "0": {"nearest_atoms_Å": {"As": [2.39, 2.39, 2.39, 2.4]}, "guest_off_its_site_Å": 0.01, "largest_move_of_a_host_atom_Å": 0.07, "the_cell's_moment_μB": 0, "highest_filled_orbital": {"eV": 0.05, "percent_on_the_guest": 40}, "lowest_empty_orbital": {"eV": 1.57, "percent_on_the_guest": 30}}}}, "DD-RSH-CAM": {"moments_and_shares": "Hirshfeld's and Voronoi's, in our DFT code", "nearest_atoms_of_the_replaced_atom_Å": {"As": [2.44, 2.44, 2.44, 2.44]}, "by_charge": {"+1": {"nearest_atoms_Å": {"As": [2.4, 2.4, 2.4, 2.4]}, "guest_off_its_site_Å": 0.03, "largest_move_of_a_host_atom_Å": 0.07, "the_cell's_moment_μB": 1, "moment_on_the_guest_μB": 0.78, "highest_filled_orbital": {"eV": -0.11, "percent_on_the_guest": 32}, "lowest_empty_orbital": {"eV": 0.96, "percent_on_the_guest": 48}}, "0": {"nearest_atoms_Å": {"As": [2.39, 2.39, 2.39, 2.39]}, "guest_off_its_site_Å": 0.0, "largest_move_of_a_host_atom_Å": 0.06, "the_cell's_moment_μB": 0, "highest_filled_orbital": {"eV": 0.0, "percent_on_the_guest": 37}, "lowest_empty_orbital": {"eV": 1.66, "percent_on_the_guest": 30}}, "-1": {"nearest_atoms_Å": {"As": [2.38, 2.38, 2.38, 2.41]}, "guest_off_its_site_Å": 0.11, "largest_move_of_a_host_atom_Å": 0.12, "the_cell's_moment_μB": 1, "moment_on_the_guest_μB": 0.53, "highest_filled_orbital": {"eV": 0.88, "percent_on_the_guest": 33}, "lowest_empty_orbital": {"eV": 1.92, "percent_on_the_guest": 20}}}}}, "structure": {"host": {"relaxed_in": "r²SCAN", "relaxed_by": "our DFT code", "cell": {"a": 11.34}, "sites": [["Ga", "4a", 0, 0, 0], ["Ga", "24g", 0.0002, 0.25, 0.25], ["Al", "4b", 0.5, 0.5, 0.5], ["As", "16e", 0.3751, 0.3751, 0.3751], ["As", "16e", 0.875, 0.875, 0.875]], "starting_structure": "an ordered model of a disordered alloy, made by putting other elements into a structure from the Materials Project or the Crystallography Open Database and relaxing it with the learned potential PET-OMat"}, "defect_in_r²SCAN": {"supercell_vectors_Å": [[0.0, 11.34, 0.0], [-11.34, 0.0, 0.0], [0.0, 0.0, 11.34]], "the_16_nearest_atoms_from_the_guest_by_charge_Å": {"+1": [["As", -1.36, 1.42, 1.39], ["As", 1.41, 1.38, -1.38], ["As", -1.36, -1.39, -1.42], ["As", 1.45, -1.37, 1.37], ["Ga", 0.01, -2.82, 2.82], ["Ga", -2.82, -2.83, 0.0], ["Ga", -2.82, 0.0, 2.83], ["Ga", -2.81, 0.04, -2.86], ["Ga", -2.81, 2.86, -0.04], ["Ga", 0.07, -2.83, -2.87], ["Ga", 0.07, 2.87, 2.83], ["Ga", 2.88, -2.83, -0.04], ["Ga", 2.88, 0.04, 2.83], ["Ga", 0.01, 2.86, -2.86], ["Ga", 2.88, 0.0, -2.86], ["Ga", 2.88, 2.86, 0.0]], "0": [["As", -1.38, -1.38, -1.4], ["As", -1.37, 1.41, 1.38], ["As", 1.41, -1.37, 1.38], ["As", 1.4, 1.4, -1.39], ["Ga", -2.82, -2.82, 0.0], ["Ga", 0.01, -2.82, 2.83], ["Ga", -2.82, 0.01, 2.83], ["Ga", -2.82, 0.03, -2.85], ["Ga", 0.03, -2.82, -2.85], ["Ga", 2.85, -2.82, -0.02], ["Ga", -2.82, 2.85, -0.02], ["Ga", 2.86, 0.03, 2.83], ["Ga", 0.03, 2.86, 2.83], ["Ga", 0.01, 2.85, -2.84], ["Ga", 2.85, 0.01, -2.84], ["Ga", 2.85, 2.85, 0.0]]}}}, "notes": {"on all the methods": ["Charges from +4 to −2 were calculated, in a supercell of 64 atoms whose images lie 11.3 Å apart. There, at one mean-value k-point, away from Γ, VASP relaxed 47 defect structures with PBEsol, and then, with r²SCAN, the best at each charge that the defect held. A relaxation stops, often at its first step in the second functional, once it is predicted to gain under 4 meV more in the first or 8 meV in the second (16 after its first step), and that gain is counted. One that runs out of steps may have up to 50 meV left. The size correction (after Kumagai and Oba) uses a static permittivity of 13.1. Of the structures in PBEsol, 20 began from random distortions, at charges of +2, +1, 0, −1 and −2. Where PBEsol left other forms near the best there, the lowest few were relaxed in r²SCAN too. That stage found no clearly lower state that is counted.", "Only the nearest neighbours are listed, so longer bonds may be left out.", "Every value leaves out spin–orbit coupling, which in r²SCAN narrows the host's gap by 0.10 eV (10%). It is strong in the 5d shell of Re, so any level or spin that involves that shell is less sure.", "The host was relaxed with its symmetry kept. On a coarser k-mesh that both codes took, VASP's gap with the supercell's PAW files differs from our DFT code's in HSE06 by −0.015 eV (−1.0%), and in DD-RSH-CAM by −0.066 eV (−3.8%). The conduction-band bottom is set by our DFT code's gap, so depths below it from VASP's cells would change by as much against VASP's own.", "DD-RSH-CAM's share of exact exchange comes from the electronic permittivity in r²SCAN, and wasn't made self-consistent. Fitted to the screening in the random-phase approximation on r²SCAN's bands, its inverse range is 1.20 Å⁻¹.", "The search can still miss a lower structure. In 91 settled defects of a random sample, twelve further random starting structures at each charge that they held lowered the least energy at some Fermi level by over 0.1 eV in 11, in r²SCAN's first supercell. The median of those falls was 0.4 eV (17% of the gap), and the largest 1.9 eV. Counting unstable charges too, 27 of 424 states fell by over 0.1 eV. This record's values include no such further random structures.", "To scale any error here, 0.1 eV is 6.7% of this crystal's gap in HSE06. The tests and other runs of ours that the methods' notes cite mostly used earlier builds of the programs."], "on r²SCAN": ["Aligned by the mean electrostatic potential, HSE06's valence-band top lies 0.17 eV below r²SCAN's, and its conduction-band bottom 0.25 eV above r²SCAN's, whose gap is 1.06 eV with the supercell's settings. Unless it is said below, a deep level stays put while those edges move, so its depth changes by that edge's shift.", "With r²SCAN, VASP also relaxed the states that are stable or nearly so in a larger supercell, of 128 atoms whose images lie 16.0 Å apart, and corrected them likewise. That changed their energies by +0.08 eV at +2, +0.03 eV at +1, 0.00 eV at 0, +0.20 eV at −1 and +0.38 eV at −2. In that cell they and the perfect crystal were last relaxed with four k-points in place of one, which by itself changed their energies by up to 0.13 eV. The results include those changes, while the structures and the relaxation that follows a capture are the first cell's. Any other charge takes the change of the nearest one that was repeated. Counting from the valence-band top, the first cell alone gave (+2/+1) at 0.05 eV; (+1/0) at 0.35 eV; (0/−1) at 1.31 eV.", "No negative state was found to be stable in the gap (though the crossing (0/−1) lies only 0.03 eV inside the conduction band).", "At a charge of +1, with one unpaired electron and 77% of the atoms' spin on one Re, it has 4 As at 2.41 Å, where Al had 4 As at 2.45 Å. At a charge of 0, it has 4 As at 2.41 Å, where Al had 4 As at 2.45 Å.", "These energies put the crystal 2 meV per atom above its competing phases of other formulas, which is within the functional's error, so it is taken as level with them, which narrows the chemical potentials' range or fixes them.", "At a charge of +1 the defect can capture an electron from the conduction-band bottom, which frees 1.16 eV. The atoms then move, by 0.9 amu^½ Å in mass-weighted distance, and give 0.08 eV to phonons, so the emission peaks at 1.08 eV. They relax too little within the cell for the phonons' energy to be told from noise, but by a classical estimate the band is 0.15 eV wide at half its height at 300 K. As it came, that energy is 25 meV, for a Huang–Rhys factor of 3.2, which is only for information. The two states' parabolas cross 3.6 eV up, which is the classical barrier to capture without light. Any error in HSE06's gap passes into these energies. This isn't the light of a transition within Re's own d or f shells, which wasn't calculated. With so little relaxation the barrier can't be told from noise either. In our tests of an earlier version of this method in GaN, emission peaks were 0.15 to 0.9 eV too low, or 4 to 26% of its gap.", "Where Re has a partly filled d or f shell, its levels are less sure, since r²SCAN misplaces such a shell.", "These numbers aren't settled, and are only for information. With the Fermi level at the valence-band top, the formation energy came out at 3.31 eV at a charge of +4.", "The chemical potentials rest on energies at 0 K in r²SCAN, by our DFT code, of the elements, the host and any competing phases, each relaxed within its symmetry and searched for lower magnetic states in small cells. Those phases were picked from lists of known and predicted crystals by earlier calculations and learned potentials' estimates, so one may have been missed. Unmeasured cells that seem to be only the host with a little of the guest weren't counted.", "The potentials depend on a compound of which our lists have no measured structure. If it isn't really so stable, the defect would usually cost less."], "on HSE06": ["Our DFT code then relaxed the perfect cell and eight of the defect's structures in HSE06, on the same lattice. The perfect cell's atoms hardly moved. The valence-band top and the gap of 1.48 eV are HSE06's by our DFT code for the crystal's own cell, whose atoms were relaxed likewise, but on a k-mesh and with its symmetry kept. That hardly changed the gap.", "At each structure's end our DFT code searched for a lower electronic state, with the net spin free. The atoms were held in that search, so it can miss a state that is lower only once they have moved. For the states that count it found none more than 0.03 eV lower.", "With r²SCAN, VASP also relaxed the states that are stable or nearly so in a larger supercell, of 128 atoms whose images lie 16.0 Å apart, and corrected them likewise. That changed their energies by +0.08 eV at +2, +0.03 eV at +1, 0.00 eV at 0, +0.20 eV at −1 and +0.38 eV at −2. In that cell they and the perfect crystal were last relaxed with four k-points in place of one, which by itself changed their energies by up to 0.13 eV. HSE06 wasn't run in that cell, and its energies at those charges are given the same changes. Any other charge takes the change of the nearest one that was repeated.", "As the Fermi level rises through the gap, the defect's charge goes from +1 to 0. (+1/0) lies 0.30 eV above the valence-band top and 1.18 eV below the conduction-band bottom. No negative state was found to be stable in the gap (though the crossing (0/−1) lies only 0.09 eV inside the conduction band).", "Counting from the valence-band top, the study from r²SCAN's energies, in the same gap, has (+1/0) at 0.32 eV.", "At a charge of +1, with one unpaired electron and 72% of the atoms' spin on one Re, it has 4 As at 2.40 Å, where Al had 4 As at 2.45 Å. At a charge of 0, it has 4 As at 2.39 Å, where Al had 4 As at 2.45 Å.", "The defect's own relaxation in HSE06 gained 0.05 eV at +4, 0.00 eV at +2, 0.00 eV at +1, 0.00 eV at 0, 0.01 eV at −1 and 0.01 eV at −2.", "At a charge of +1 the defect can capture an electron from the conduction-band bottom, which frees 1.18 eV. The atoms then move, by 1.1 amu^½ Å in mass-weighted distance, and give 0.07 eV to phonons, so the emission peaks at 1.11 eV. Of that relaxation, 0.02 eV is the correction for the cell's size, mostly for the ions' polarisation beyond it. The motion and its forces are only those within the cell. They relax too little within the cell for the phonons' energy to be told from noise, but by a classical estimate the band is 0.14 eV wide at half its height at 300 K. As it came, that energy is 27 meV, for a Huang–Rhys factor of 2.6, which is only for information. The two states' parabolas cross 4.6 eV up, which is the classical barrier to capture without light. Any error in HSE06's gap passes into these energies. This isn't the light of a transition within Re's own d or f shells, which wasn't calculated. With so little relaxation the barrier can't be told from noise either. This hybrid's light, as it's calculated here, wasn't checked against measurement.", "Where Re has a partly filled d or f shell, its levels are less sure, since its starting structures and spins come from semilocal functionals, and a hybrid too can misplace such a shell."], "on DD-RSH-CAM": ["Our DFT code then relaxed the perfect cell and eight of the defect's structures in DD-RSH-CAM, on the same lattice. The perfect cell's atoms moved by up to 0.01 Å, which gained 0.00 eV, and the defect's structures were given the same moves beforehand. The valence-band top and the gap of 1.71 eV are DD-RSH-CAM's by our DFT code for the crystal's own cell, whose atoms were relaxed likewise, but on a k-mesh and with its symmetry kept. That hardly changed the gap. DD-RSH-CAM's share of exact exchange falls from 100% at short range to 9% at long range, which is the inverse of the crystal's electronic permittivity, and is half way between at 0.4 Å.", "At each structure's end our DFT code searched for a lower electronic state, with the net spin free. The atoms were held in that search, so it can miss a state that is lower only once they have moved. At a charge of +4 it found a state 0.11 eV lower, with a net moment of 0.0 μB, which isn't counted, since a carrier is in a band or a wide orbital there, which gains too much by exchange with itself in so small a cell.", "With r²SCAN, VASP also relaxed the states that are stable or nearly so in a larger supercell, of 128 atoms whose images lie 16.0 Å apart, and corrected them likewise. That changed their energies by +0.08 eV at +2, +0.03 eV at +1, 0.00 eV at 0, +0.20 eV at −1 and +0.38 eV at −2. In that cell they and the perfect crystal were last relaxed with four k-points in place of one, which by itself changed their energies by up to 0.13 eV. DD-RSH-CAM wasn't run in that cell, and its energies at those charges are given the same changes. Any other charge takes the change of the nearest one that was repeated.", "As the Fermi level rises through the gap, the defect's charge goes from +1 to 0, then −1. (+1/0) lies 0.33 eV above the valence-band top and 1.38 eV below the conduction-band bottom. (0/−1) lies 1.60 eV above the valence-band top and 0.10 eV below the conduction-band bottom.", "Counting from the valence-band top, the study from r²SCAN's energies, in HSE06's gap of 1.5 eV, has (+1/0) at 0.32 eV. That puts (+1/0) 1.16 eV below HSE06's conduction-band bottom.", "At a charge of +1, with one unpaired electron and 75% of the atoms' spin on one Re, it has 4 As at 2.40 Å, where Al had 4 As at 2.44 Å. At a charge of 0, it has 4 As at 2.39 Å, where Al had 4 As at 2.44 Å. At a charge of −1, with one unpaired electron and 53% of the atoms' spin on one Re, it has 4 As at 2.38 to 2.41 Å, where Al had 4 As at 2.44 Å.", "The defect's own relaxation in DD-RSH-CAM gained 0.02 eV at +4, 0.00 eV at +2, 0.00 eV at +1, 0.00 eV at 0, 0.01 eV at −1 and 0.02 eV at −2.", "At a charge of +1 the defect can capture an electron from the conduction-band bottom, which frees 1.38 eV. The atoms then move, by 1.1 amu^½ Å in mass-weighted distance, and give 0.07 eV to phonons, so the emission peaks at 1.31 eV. Of that relaxation, 0.02 eV is the correction for the cell's size, mostly for the ions' polarisation beyond it. The motion and its forces are only those within the cell. They relax too little within the cell for the phonons' energy to be told from noise, but by a classical estimate the band is 0.14 eV wide at half its height at 300 K. As it came, that energy is 27 meV, for a Huang–Rhys factor of 2.7, which is only for information. The two states' parabolas cross 6.0 eV up, which is the classical barrier to capture without light. Any error in DD-RSH-CAM's gap passes into these energies. This isn't the light of a transition within Re's own d or f shells, which wasn't calculated. With so little relaxation the barrier can't be told from noise either. This hybrid's light, as it's calculated here, wasn't checked against measurement.", "Where Re has a partly filled d or f shell, its levels are less sure, since its starting structures and spins come from semilocal functionals, and a hybrid too can misplace such a shell.", "The level (0/−1) lies so near the conduction-band bottom that the charge −1 may not be stable."]}, "run_times": ["HSE06 single point, with a search for lower states, in our DFT code, 2 runs (64 atoms): 194 to 681 s each on 8 vCPUs (Intel Xeon).", "HSE06 relaxation, with a search for lower states, in our DFT code, 9 runs (64 atoms): 155 to 5,353 s each on 8 vCPUs (AMD EPYC, Intel Xeon).", "HSE06 band edges of the host in our DFT code, 2 runs (16 atoms): 21 to 26 s each on 16 vCPUs (AMD EPYC).", "HSE06 relaxation of the host's own cell in our DFT code (16 atoms): 37 s on 16 vCPUs (Intel Xeon).", "DD-RSH-CAM single point, with a search for lower states, in our DFT code, 2 runs (64 atoms): 169 to 971 s each on 8 vCPUs (AMD EPYC, Intel Xeon).", "DD-RSH-CAM relaxation, with a search for lower states, in our DFT code, 9 runs (64 atoms): 645 to 6,760 s each on 8 vCPUs (Intel Xeon).", "DD-RSH-CAM band edges of the host in our DFT code, 2 runs (16 atoms): 25 to 32 s each on 16 vCPUs (AMD EPYC).", "DD-RSH-CAM relaxation of the host's own cell in our DFT code (16 atoms): 61 s on 8 vCPUs (AMD EPYC).", "HSE06 single point of a reference in our DFT code, 2 runs (1 to 2 atoms): 9 to 20 s each on 8 vCPUs (AMD EPYC).", "r²SCAN single point, with a search for lower states, in our DFT code, 3 runs (64 atoms): 83 to 291 s each on 8 vCPUs (AMD EPYC, Intel Xeon).", "r²SCAN single point of a reference in our DFT code, 2 runs (1 to 2 atoms): 3 to 13 s each on 8 vCPUs (AMD EPYC, Intel Xeon).", "G₀W₀ of the host in our DFT code (16 atoms): 22 s on 16 vCPUs (AMD EPYC).", "G₀W₀ of a doped supercell in our DFT code (64 atoms): 152 s on 16 vCPUs (Intel Xeon)."]}